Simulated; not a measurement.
{"formula": "Pr3Zn11", "space_group": "Immm", "property": "electric field gradients and quadrupole couplings", "method": {"name": "r²SCAN", "program": "our DFT code", "known_error": "In our tests on 74 crystals, 83 quadrupole couplings of various elements lay typically 10% from the measured ones, and within 25% four times in five, though small ones can be far off."}, "notes": ["The gradients are for atoms at rest. Vzz is the tensor's principal value of largest size. A coupling is the size of eQVzz/h, for the isotope's tabulated quadrupole moment Q (Stone, IAEA, INDC(NDS)-0833, 2021). A site's number counts its element's sites in the structure's order.", "In our tests on five metals of lanthanides with 4f in the core, each relaxed in both codes, our DFT code's and VASP's gradients at atoms other than the lanthanide and Pt differed by up to a quarter, and small ones and their asymmetries by more.", "Any hyperfine field from the 4f moments of Pr is left out.", "The remaining notes are on the crystal's structure and ground state.", "Pr is calculated as trivalent, with its 4f electrons held in the core, so their moment and levels are left out. Its PAW file is pslibrary's, regenerated with an added f projector that was set by agreement with VASP."], "caution": "Some of these results are doubtful; see the notes after them.", "values": {"sites": {"Pr1": {"Vzz_1e21_V_per_m2": null}, "Pr2": {"Vzz_1e21_V_per_m2": null}, "Zn1": {"Vzz_1e21_V_per_m2": 2.71, "asymmetry": 0.94, "Vzz_axis": "along b", "isotope": "67Zn", "quadrupole_coupling_size_MHz": 7.99, "highest_NQR_line_MHz": 2.14}, "Zn2": {"Vzz_1e21_V_per_m2": -2.14, "asymmetry": 0.03, "Vzz_axis": "along c", "isotope": "67Zn", "quadrupole_coupling_size_MHz": 6.31, "highest_NQR_line_MHz": 1.89}, "Zn3": {"Vzz_1e21_V_per_m2": 2.75, "asymmetry": 0.77, "Vzz_axis": "towards a neighbouring Zn", "isotope": "67Zn", "quadrupole_coupling_size_MHz": 8.11, "highest_NQR_line_MHz": 2.23}, "Zn4": {"Vzz_1e21_V_per_m2": 3.87, "asymmetry": 0.38, "Vzz_axis": "at 72° to its shortest bond (to Zn)", "isotope": "67Zn", "quadrupole_coupling_size_MHz": 11.4, "highest_NQR_line_MHz": 3.33}}}, "structure": {"cell": {"a": 4.445, "b": 8.838, "c": 13.338}, "sites": [["Pr", "2a", 0, 0, 0], ["Pr", "4i", 0, 0, 0.2958], ["Zn", "2d", 0.5, 0, 0.5], ["Zn", "4h", 0, 0.1831, 0.5], ["Zn", "8l", 0, 0.2813, 0.1387], ["Zn", "8l", 0, 0.3588, 0.3439]], "relaxed_in": "r²SCAN", "starting_structure": "a calculated one from the Materials Project"}, "ground_state": {"method": "r²SCAN", "program": "our DFT code", "energy_above_hull_meV_per_atom": 18, "magnetic_order_without_4f_moments": "none"}, "notes_on_the_results": {"notes": ["In 10²¹ V/m², Vzz comes out as −16.5 (asymmetry 0.38) at Pr1 and +5.29 (asymmetry 0.03) at Pr2. That isn't given as a value, since the 4f electrons are frozen as a round shell, which leaves out their own gradient.", "Where the asymmetry is near 1, Vzz's sign and axis say little."]}, "run_times": {"this_property": ["Our DFT code, r²SCAN single point with electric field gradients, 2 runs (14 atoms): 16 s (400 k-points) and 28 s (768 k-points) on 16 vCPUs (AMD EPYC)."]}}